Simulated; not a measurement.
{"formula": "Nd2TiO5", "space_group": "Pnma", "property": "lattice thermal conductivity", "of": {"temperature_K": 300}, "method": {"name": "the phonons' Boltzmann equation with three-phonon, four-phonon and isotope scattering, and wave-like tunnelling between branches, on forces from r²SCAN", "program": "Our DFT code, phono3py 4.13 and FourPhonon 1.3, with our own scripts for the force constants", "known_error": "In our test of r²SCAN near 300 K on 44 crystals that are bonded in three dimensions, it lay typically 13% above single crystals' measured values and 50% above polycrystals', and one in ten was off by a factor of 2."}, "notes": ["The conductivity is a mean over directions, for the perfect lattice as it is at 0 K, whether or not that survives to this temperature.", "The force constants were fitted to the forces in 46 randomly displaced supercells, with Born charges found by perturbation theory in our DFT code with r²SCAN.", "The strongest bonds set the cubic forces' share, which says little of a loosely held atom.", "The carriers' medians are weighted by the heat that each mode carries, and that of the free path needn't be the product of the other two. These medians follow whichever modes still carry the heat, so more scattering can raise them.", "The carriers' speed along a direction is only its part that way, and the figures that name no direction are of the mean.", "Branches are counted from the lowest at each wavevector.", "The phonons' mesh has 165 wavevectors, and a listed mode's share of the heat is that of all its equivalent wavevectors together. The modes nearest Γ also stand for the longer waves that the mesh misses, so their shares, and those of the lowest frequencies, depend on the mesh.", "Tunnelling between branches is in the conductivity, and is left out of the shares of the heat and of the medians.", "The 4f levels of Nd, which scatter phonons and hold heat in a real crystal, are left out.", "An element's sites are numbered in the order in which the structure lists them.", "Wavevectors q are in the reciprocal axes of the conventional cell.", "Our tests of these vibrations against measurement had no crystal with a partly filled 4f shell in the core.", "The remaining notes are on the crystal's structure and ground state.", "Nd is calculated as trivalent, with its 4f electrons held in the core, so their moment and levels are left out. Its PAW file is pslibrary's, regenerated with an added f projector that was set by agreement with VASP.", "The gap in r²SCAN is usually too narrow, but the 4f levels that are left out, above all Pr's and Tb's, can really lie inside a wide gap, and make the real one narrower still."], "values": {"conductivity_W_per_m_K": 5.6, "conductivity_by_axis_W_per_m_K": {"a": 4.5, "b": 8.4, "c": 4.0}, "isotopically_pure_conductivity_W_per_m_K": 5.7, "conductivity_in_100_nm_grains_W_per_m_K": 3.4, "conductivity_by_axis_within_one_100_nm_grain_W_per_m_K": {"a": 2.6, "b": 5.4, "c": 2.3}, "frequency_below_which_heat_is_carried_in_100_nm_grains_cm-1": {"50%": 74, "90%": 260}, "percent_of_heat_by_the_lowest_three_branches_in_100_nm_grains": 49, "lattice_thermal_diffusivity_mm2_per_s": 2.6, "isochoric_heat_capacity_MJ_per_m3_K": 2.2, "heat_carriers": {"median_free_path_nm": 60, "median_speed_km_per_s": 3.0, "median_lifetime_ps": 17, "percent_of_heat_capacity_that_carries_half_the_heat": 0.49}, "heat_carriers_along_the_best_direction": {"median_speed_km_per_s": 2.6, "median_lifetime_ps": 14, "percent_of_heat_capacity_that_carries_half_the_heat": 0.49}, "heat_carriers_along_the_worst_direction": {"median_speed_km_per_s": 2.5, "median_lifetime_ps": 26, "percent_of_heat_capacity_that_carries_half_the_heat": 0.11}, "frequency_below_which_heat_is_carried_cm-1": {"50%": 49, "90%": 162}, "percent_of_heat_by_frequency_cm-1": {"0 to 50": 51, "50 to 100": 31, "100 to 150": 8, "150 to 200": 3, "200 to 250": 2, "250 to 300": 1, "over 300": 5}, "percent_of_heat_by_branch": {"1": 20, "2": 32, "3": 15, "4": 4, "5": 3, "6": 2, "7 to 96": 25}, "modes_that_carry_the_most_heat": [{"branch": 2, "at": "q = (0, 1/11, 0)", "equivalent_wavevectors": 2, "frequency_cm-1": 30, "speed_km_per_s": 3.6, "lifetime_ps": 130, "percent_of_heat": 6.3}, {"branch": 2, "at": "q = (0, 0, 1/3)", "equivalent_wavevectors": 2, "frequency_cm-1": 35, "speed_km_per_s": 3.4, "lifetime_ps": 96, "percent_of_heat": 5.5}, {"branch": 3, "at": "q = (1/5, 0, 0)", "equivalent_wavevectors": 2, "frequency_cm-1": 34, "speed_km_per_s": 5.3, "lifetime_ps": 69, "percent_of_heat": 5.2}, {"branch": 2, "at": "q = (1/5, 1/11, 0)", "equivalent_wavevectors": 4, "frequency_cm-1": 35, "speed_km_per_s": 3.4, "lifetime_ps": 56, "percent_of_heat": 3.9}, {"branch": 2, "at": "q = (1/5, 0, 1/3)", "equivalent_wavevectors": 4, "frequency_cm-1": 40, "speed_km_per_s": 3.2, "lifetime_ps": 46, "percent_of_heat": 3.6}, {"branch": 3, "at": "q = (0, 1/11, 0)", "equivalent_wavevectors": 2, "frequency_cm-1": 49, "speed_km_per_s": 5.9, "lifetime_ps": 23, "percent_of_heat": 3.0}, {"branch": 1, "at": "q = (1/5, 1/11, 0)", "equivalent_wavevectors": 4, "frequency_cm-1": 31, "speed_km_per_s": 3.0, "lifetime_ps": 54, "percent_of_heat": 3.0}, {"branch": 3, "at": "q = (1/5, 1/11, 0)", "equivalent_wavevectors": 4, "frequency_cm-1": 60, "speed_km_per_s": 5.4, "lifetime_ps": 14, "percent_of_heat": 2.6}], "heat_capacity_weighted_anharmonic_linewidth_percent_of_frequency": 2.4, "cubic_forces_at_classical_thermal_displacements_percent_of_harmonic": 14, "four_phonon_percent_of_heat_carrying_phonons_scattering": 4, "tunnelling_percent_of_conductivity": 9}, "structure": {"cell": {"a": 10.756, "b": 3.841, "c": 11.484}, "sites": [["Nd", "4c", 0.1056, 0.25, 0.2198], ["Nd", "4c", 0.1379, 0.25, 0.556], ["Ti", "4c", 0.1828, 0.25, 0.8757], ["O", "4c", 0.0223, 0.25, 0.841], ["O", "4c", 0.223, 0.25, 0.0355], ["O", "4c", 0.2644, 0.25, 0.3784], ["O", "4c", 0.2667, 0.25, 0.7299], ["O", "4c", 0.4913, 0.25, 0.1039]], "relaxed_in": "r²SCAN", "starting_structure": "a measured one from the Crystallography Open Database"}, "ground_state": {"method": "r²SCAN", "program": "our DFT code", "energy_above_hull_meV_per_atom": 0, "magnetic_order_without_4f_moments": "none"}, "notes_on_the_results": {"notes": ["The conductivity would be 4% higher without four-phonon scattering, and 1% lower in the relaxation-time approximation.", "Our own correction for the longest sound waves, which phono3py's mesh samples poorly, gives 17% of the conductivity.", "The grains' walls are taken to scatter every phonon. The conductivity in grains includes 0.51 W/(m K) of tunnelling, which was calculated again with the walls' scattering added to the modes' widths. The values by axis within one grain include tunnelling.", "Tunnelling isn't calculated again for the mean values without four-phonon scattering and with one isotope of each element, but is held at 0.50 W/(m K).", "By the fitted force constants, the lowest optical mode at Γ is 65 cm⁻¹, with 68% of its kinetic energy on Nd (36% on Nd1 and 32% on Nd2) and 25% on O (17% on O1); and the lowest mode of the waves that double the cell, at q = (0, 0, 1/2), is 43 cm⁻¹, moving the atoms mostly along a, with 70% of its kinetic energy on Nd (37% on Nd1 and 33% on Nd2), 19% on O and 11% on Ti. A mode can be low because its atoms are heavy, so these shares needn't show which atom is held most loosely.", "A separate calculation of its harmonic spectrum, by frozen waves, found no imaginary mode at its own wavevectors."]}, "run_times": {"this_property": ["Drawing of randomly displaced supercells: 2 s on 4 vCPUs (Intel Xeon).", "Our DFT code, r²SCAN single point, 50 runs: from 15 s (160 atoms, 1 k-point) to 72 s (160 atoms, 2×2×2 k-mesh) on 16 vCPUs, summing to 25 min.", "Our DFT code, r²SCAN DFPT permittivity and Born charges with their ground state (32 atoms, 20 k-points, 80-point k-mesh for the field's response in a reduced basis): 5.1 min on 16 vCPUs (AMD EPYC).", "phono3py and FourPhonon, phonon Boltzmann transport with three-phonon scattering and randomly sampled four-phonon processes, after a fit of force constants to given forces (32 atoms, 165 three-phonon q-points): 9.4 min on 16 vCPUs (AMD EPYC).", "Together these used 10 vCPU-hours."]}}